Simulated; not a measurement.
{"formula": "EuCl2", "space_group": "Pnma", "property": "effective masses", "method": {"name": "r²SCAN+rVV10 without spin–orbit coupling or phonons, as the bare bands' conductivity masses, averaged over each edge's carriers at 300 K", "program": "The DFT code and BoltzTraP2 26.3.1", "known_error": "We have no test on magnets or on bands as narrow as its holes', whose masses depend strongly on the functional, and whose real carriers often hop as small polarons."}, "notes": ["A carrier's mass is the harmonic mean over directions.", "The distance to the next band is the least at one k-point, among the states within 0.1 eV of the edge.", "A density-of-states mass is that of one band with both spins which would hold as many carriers.", "Spin–orbit coupling on its heavy atoms can change the masses markedly.", "Spin–orbit coupling splits a degenerate valence top, and can make the holes' density-of-states mass lighter.", "The moments are held in their order, which a real crystal may have lost at 300 K. Another order, even of nearly the same energy, can halve or double a heavy mass.", "Values are capped at 50 mₑ. A heavier mass is only rough, and the interpolation's noise can make it far too light.", "r²SCAN+rVV10 puts europium's filled 4f states too high, so the holes here may be theirs where a real crystal's aren't.", "Coordinates of k are in the reciprocal axes of the conventional cell.", "The remaining notes are on the crystal's structure and ground state.", "r²SCAN can make the volume of a compound of divalent Eu 5% too small.", "Going by its formulas, the lowest mixture of competing phases holds more trivalent Eu than the crystal does. r²SCAN binds that ion too weakly, and so puts the crystal too low against that mixture, by up to about 30 meV per atom.", "r²SCAN puts europium's filled 4f states too high, so the real gap may be much wider than r²SCAN's.", "r²SCAN+rVV10 can choose the wrong magnetic order, or give one to a crystal that really has none."], "caution": "Some of these results are doubtful; see the notes after them.", "structure": {"cell": {"a": 7.447, "b": 4.435, "c": 8.902}, "sites": [["Eu", "4c", 0.2496, 0.25, 0.118], ["Cl", "4c", 0.0248, 0.25, 0.8334], ["Cl", "4c", 0.1435, 0.25, 0.4291]], "relaxed_in": "r²SCAN+rVV10", "starting_structure": "a calculated one from the Materials Project"}, "values": {"electron_mass_mₑ": 0.71, "electron_masses_by_direction_mₑ": {"along c": 0.61, "along a": 0.68, "along b": 0.89}, "electron_density_of_states_mass_mₑ": 0.44, "effective_density_of_conduction_states_at_300_K_per_cm3": 7.4e+18, "conduction_bottom_at": "Γ", "distance_to_the_next_conduction_band_of_its_spin_eV": 0.5, "distance_to_the_conduction_bottom_of_the_other_spin_eV": 0.5, "hole_mass_mₑ": "over 50", "hole_masses_by_direction_mₑ": {"along b": "over 50", "along c": "over 50", "along a": "over 50"}, "hole_density_of_states_mass_mₑ": 39, "effective_density_of_valence_states_at_300_K_per_cm3": 6.2e+21, "valence_top_at": "zone-boundary point k = (0.5, 0, 0)", "distance_to_the_next_valence_band_of_its_spin_eV": 0.0, "distance_to_the_valence_top_of_the_other_spin_eV": "over 3"}, "ground_state": {"method": "r²SCAN+rVV10", "program": "dft", "energy_above_hull_meV_per_atom": 0, "magnetic_order": "ferromagnetic"}, "notes_on_the_results": {"notes": ["Holes, whose edge lies at the zone-boundary point k = (0.5, 0, 0): 130 mₑ along b, 170 along c and 350 along a, with a harmonic mean of 180. Their density-of-states mass, that of one band with both spins which would hold as many carriers as all their valleys do, is 39.2 mₑ. Two bands of one spin meet at the edge. The other spin's edge lies about 4.08 eV lower.", "The gap of these bands, 1.21 eV, is well under HSE06's, 3.37, so their edges may be other states than the real ones, or have other shapes.", "The interpolation failed our checks on a uniform k-mesh of 168 points, so these masses are from one of 480, with any finer points near the band edges."]}, "run_times": {"this_property": ["r²SCAN+rVV10 single point with band energies, 12 runs (12 atoms, 160 k-points, spin-polarised): from 9 s (bands at 1 k-point) to 46 s (bands at 320 k-points) on 16 vCPUs (AMD EPYC), summing to 5.5 min.", "BoltzTraP2, band interpolation and Boltzmann transport, 2 runs (12 atoms, 29 bands): 7 s (185 irreducible k-points) and 12 s (474 irreducible k-points) on 4 vCPUs (AMD EPYC).", "Together these used 90 vCPU-minutes."]}}